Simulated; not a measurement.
{"formula": "Cd4Te3S", "space_group": "Pmn2_1", "property": "point defect", "of": {"defect": "F on S's site"}, "method": {"name": "r²SCAN+rVV10 supercell at one k-point, searched from several starting structures in PBEsol, corrected for its size, and set against HSE06's band edges", "program": "VASP 6.6.1, with our DFT code for the band edges and the permittivity, and pydefect 0.10.1 for the correction"}, "notes": ["Charges from +1 to −1 were calculated, in a supercell of 48 atoms whose images lie 10.7 Å apart. There, at one mean-value k-point, away from Γ, VASP relaxed 13 defect structures with PBEsol, and then, with r²SCAN+rVV10, the best at each charge that the defect held. A relaxation stops, often at its first step in the second functional, once it is predicted to gain under 4 meV more in the first or 8 meV in the second, and that gain is counted. One that runs out of steps may have up to 50 meV left. The size correction (after Kumagai and Oba) uses a static permittivity of 9.9 to 10.5 by axis.", "F₂ is taken as no richer than at 1000 K and 1 bar, and all else is at 0 K.", "Only the nearest neighbours are listed, so longer bonds may be left out.", "The remaining notes are on the crystal's structure and ground state.", "The gap in r²SCAN+rVV10 is typically 20 to 30% too narrow, by our tests.", "With spin–orbit coupling a gap in r²SCAN+rVV10 is usually too narrow, so it needn't be nearer the real one than the gap without."], "caution": "The crystal's structure or ground state is in some doubt; see the notes after the results.", "values": {"host_band_gap_eV": 1.64, "stable_charges": [1, -1], "transition_levels": [{"charges": "+1/-1", "above_valence_band_eV": 1.22, "below_conduction_band_eV": 0.42}], "formation_energy_with_fermi_level_at_valence_band_top_eV": {"+1": 0.08, "0": 1.5, "-1": 2.52}, "formation_energy_with_fermi_level_in_mid_gap_eV": 0.9, "growth_for_these_energies": {"favours_the_defect": "most", "chemical_potentials_from_elements_at_0_K_eV": {"F": -3.79, "S": -1.57}, "in_equilibrium_with": ["the phases into which the crystal would decompose, in its place", "elemental Cd", "solid CdS from the Materials Project", "solid CdF₂ from the Materials Project"]}, "capture_of_a_carrier": {"charge_before": -1, "captures": "hole", "zero_phonon_line_eV": 1.01, "relaxation_energy_eV": 0.42, "mean_phonon_energy_meV": 15, "huang_rhys_factor": 27.3, "classical_barrier_to_nonradiative_capture_eV": 0.21, "emission_peak_if_radiative_eV": 0.59, "emission_width_at_300_K_eV": 0.35}}, "structure": {"cell": {"a": 8.967, "b": 7.758, "c": 7.35}, "sites": [["Cd", "2a", 0, 0.1373, 0], ["Cd", "2a", 0, 0.8262, 0.4629], ["Cd", "4b", 0.2339, 0.6756, 0.0019], ["Te", "2a", 0, 0.1593, 0.6167], ["Te", "4b", 0.248, 0.3298, 0.1184], ["S", "2a", 0, 0.8284, 0.1166]], "relaxed_in": "r²SCAN+rVV10", "starting_structure": "a calculated one from the Alexandria database"}, "ground_state": {"method": "r²SCAN+rVV10", "program": "our DFT code", "energy_above_hull_meV_per_atom": 14, "magnetic_order": "none"}, "notes_on_the_results": {"notes": ["Aligned by the mean electrostatic potential, HSE06's valence-band top lies 0.24 eV below r²SCAN+rVV10's, and its conduction-band bottom 0.19 eV above r²SCAN+rVV10's, whose gap is 1.21 eV with the supercell's settings. These values leave out spin–orbit coupling, which narrows the ground state's gap by 0.19 eV. Unless it is said below, a deep level stays put while those edges move, so its depth changes by that edge's shift.", "The level (+1/−1) takes more than one electron at once (negative U), and there the charge 0 lies 0.21 eV higher.", "At a charge of +1, it has 3 Cd at 2.33 to 2.38 Å, where S had 4 Cd at 2.55 Å (of which 1 Cd is now 3.88 Å away), and lies 0.6 Å off the site, and one Cd atom has moved 0.8 Å away from the defect's site. At a charge of −1, it has 3 Cd at 2.23 to 2.52 Å, where S had 4 Cd at 2.55 Å (of which 1 Cd is now 3.35 Å away), and lies 1.3 Å off the site, and one Cd atom has moved 0.8 Å towards the defect's site.", "These energies put the crystal 14 meV per atom above its competing phases of other formulas, which is within the functional's error, so it is taken as level with them, which narrows the chemical potentials' range or fixes them.", "At a charge of −1 the defect can capture a hole from the valence-band top, which frees 1.01 eV. The atoms then move, by 8.0 amu^½ Å in mass-weighted distance, and give 0.42 eV to phonons, so the emission peaks at 0.59 eV. Of that relaxation, 0.07 eV is the correction for the cell's size, mostly for the ions' polarisation beyond it. The motion and its forces are only those within the cell. By the forces that set off that motion, the phonons' mean energy is 15 meV, and so the Huang–Rhys factor is 27. That makes the band 0.19 eV wide at half its height in the cold, and 0.35 eV at 300 K. The two states' parabolas cross 0.21 eV up, which is the classical barrier to capture without light. Any error in HSE06's gap passes into these energies. This capture is at the level (0/−1), 1.01 eV above the valence-band top and 0.63 eV below the conduction-band bottom. That isn't among the levels above, since the state at a charge of 0 misses being stable by 0.21 eV where it comes nearest. In that state, with one unpaired electron and 38% of the atoms' spin on two Cd, it has 4 Cd at 2.32 to 2.66 Å, where S had 4 Cd at 2.55 Å, and lies 0.5 Å off the site. Stiff modes rule the phonons' mean energy, so the Huang–Rhys factor is a lower bound. In our tests in GaN, this method's emission peaks were 0.15 to 0.9 eV too low.", "The remaining notes are on the crystal's structure and ground state.", "The ground state's band edges weren't searched for again with spin–orbit coupling, so its gap with that may be too wide."], "on_the_method": {"known_error": "Twenty donors' levels were 0.15 eV from measured ones on average, but the seven deeper than 0.1 eV were 0.4 off and the worst 1.4; formation energies were 0.5 eV off for Schottky and Frenkel pairs, nearly all in halides, and a like calculation of neutral oxygen vacancies was 0.8 eV off."}}, "run_times": {"this_property": ["Our DFT code, r²SCAN single point, 2 runs (16 atoms): 22 s (3×3×3 k-mesh) and 55 s (96 k-points) on 4 vCPUs (AMD EPYC).", "Our DFT code, r²SCAN single point with band energies (16 atoms, 3×3×3 k-mesh, bands at 57 k-points): 32 s on 16 vCPUs (AMD EPYC).", "Our DFT code, r²SCAN single point with band energies (16 atoms, 3×3×3 k-mesh, bands at 4 k-points): 27 s on 4 vCPUs (AMD EPYC).", "Our DFT code, HSE06 single point (16 atoms, 36 k-points): 2.6 min on 32 vCPUs (AMD EPYC).", "Our DFT code, r²SCAN single point with band energies (16 atoms, 54 k-points, bands at 4 k-points): 31 s on 4 vCPUs (AMD EPYC).", "Our DFT code, r²SCAN DFPT Γ-point phonons, permittivity and Born charges with their ground state (16 atoms, 54 k-points, 250-point k-mesh for the density and further k-points of its own for the field's response): 7.2 min on 16 vCPUs (AMD EPYC).", "pydefect, finite-size charge corrections, 13 runs: 2 to 3 s each on 4 vCPUs, summing to 27 s.", "Its runs, timed or not, include those on the perfect crystal, and any on an element, but not those behind its hull of competing phases."]}}